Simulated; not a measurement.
{"formula": "Cu3Ni4ZrO12", "space_group": "Im-3", "property": "optical response and colour of a metal", "method": {"name": "r²SCAN+U (U = 3 eV on Cu and 2.4 eV on Ni)", "program": "dft", "known_error": "In our tests on 21 metals, its reflectance near 633 nm missed the measured one by 4 percentage points in the median, but by 19 to 28 in copper, TiN and AuAl₂, and in an earlier test by 38 in VN."}, "notes": ["The spectrum is that of independent particles, without local fields or spin–orbit coupling. The free electrons' damping isn't calculated, but taken as 0.1 eV. The transitions between bands are smeared by 0.1 eV, and their lifetimes, which would smooth peaks and dips, are left out.", "A reflectance is a flat surface's at normal incidence, and the colour is that of its mirror reflection in daylight. They and ε are means over polarisations. The film is free-standing and has that mean ε, and the sunlight is AM1.5G. The sphere is far smaller than the wavelength, and a value for a range is a mean over photon energy. The dip is the lowest clear local minimum from 390 to 750 nm, and its place is only rough.", "These are the figures of the magnetic order that is given, and can change much with that order. The plasma energy and colour can be far off if the moments are false.", "The lowest plasmon is taken as the first energy at which ε₁ rises through zero with an ε₂ under 2, or under 5 if that zero is sharp.", "The remaining notes are on the crystal's structure and ground state.", "r²SCAN+U can choose the wrong magnetic order, or give one to a crystal that really has none."], "caution": "The crystal's structure or ground state is in some doubt; see the notes after the results.", "values": {"unscreened_plasma_energy_of_free_electrons_eV": 1.67, "lowest_plasmon_eV": null, "interband_onset_eV": null, "reflectance_percent": {"450 nm": 20, "550 nm": 21, "633 nm": 23, "650 nm": 24}, "permittivity_at_633_nm": {"ε1": 1.5, "ε2": 4.2}, "dip_in_reflectance": {"wavelength_nm": 580, "reflectance_percent": 18}, "interband_ε2": {"0.5 eV": 33, "0.75 eV": 17, "1 eV": 11, "1.25 eV": 8.7, "1.5 eV": 7.5, "2 eV": 4.0, "3 eV": 4.7, "5 eV": 4.0}, "colour_CIELAB": {"L*": 53, "a*": -2, "b*": -3, "C*": 4}, "sunlight_absorbed_by_an_opaque_piece_percent": 62, "daylight_through_a_10_nm_film_percent": 64, "absorption_of_a_small_sphere_in_water_um2_per_um3": {"400 to 700 nm": 18, "700 to 1350 nm": 17}, "mean_interband_ε2_from_800_to_2500_nm": 13}, "structure": {"cell": {"a": 7.162}, "sites": [["Cu", "6b", 0, 0.5, 0.5], ["Ni", "8c", 0.25, 0.25, 0.25], ["Zr", "2a", 0, 0, 0], ["O", "24g", 0, 0.1671, 0.2963]], "relaxed_in": "r²SCAN+U (U = 3 eV on Cu and 2.4 eV on Ni)", "starting_structure": "a calculated one from the Open Quantum Materials Database"}, "ground_state": {"method": "r²SCAN+U", "program": "dft", "energy_above_hull_meV_per_atom": 93, "magnetic_order": "ferromagnetic"}, "notes_on_the_results": {"notes": ["The mean ε₁ first rises through zero at 1.77 eV, but with an ε₂ of 5.0 that is too damped to count as a plasmon. The mean ε has no plasmon up to 24 eV.", "Up to 8 eV, the mean ε₂ of the transitions between bands has local peaks of 6.0 at 2.6 eV, 6.8 at 3.9 eV and 6.3 at 5.5 eV. It is already over 1 at 0.3 eV, the lowest energy that is looked at, so no onset is given.", "Between 0.5 and 5 eV, a small sphere of it in water absorbs with its most prominent peak at 1.73 eV, where its cross-section for each volume is 26 μm² per μm³ and ε is −0.32 + 5.3i. By 5 eV that cross-section has risen further, to 37. The sphere's plasmon needs ε₁ near −3.5 and a small ε₂.", "The remaining notes are on the crystal's structure and ground state.", "The Ni ions lie on a symmetry axis and, by a rough count from the net moment, may have their d level partly filled, and no run started from a Jahn–Teller distortion that alternates from ion to ion. So r²SCAN+U could have missed a gap that needs such a distortion, or an order of the orbitals or charges.", "The crystal comes out as a metal with its U, which suits insulators: a U favours moments, and an order of charges or orbitals that would open a gap can be missed."]}, "run_times": {"this_property": ["r²SCAN+U single point with independent-particle optics (20 atoms, 8×8×8 k-mesh, 199 bands, k·p interpolation between the k-points, spin-polarised): 58 s on 16 vCPUs (AMD EPYC)."]}}